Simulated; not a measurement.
{"series": "Core levels after adsorption of ZrF4 on the metals, nitrides and oxides that meet in selective deposition", "what_changes": "the surface", "about": "These values are gathered from the members' own records, and the series may have further members that aren't given here. A pair of members is compared in the methods that have both. The methods disagree on it if two put it in opposite orders, each by more than any stated margin, and it's otherwise too close to tell if one is within that margin. Signs are counted likewise. A percentage is null where the mean size is within the margin. Agreement between methods doesn't show that they're right.", "quantities": [{"quantity": "Zr 3d5/2 binding energy from the clean face's vacuum level, in eV", "methods_and_checks": ["Plane-wave PAW DFT in VASP 6.6.1, as the difference of total energies with and without a core hole, corrected on a surface for the hole's periodic images. Each functional takes the same structure, which r²SCAN+rVV10 in our DFT code relaxed, mostly from a learned potential's proposal. Each element's binding energies are tied to one measured line, so the functionals' agreement on their size shows little, and it's their changes between members that test them. The runs have a frozen core, and on our test molecules r²SCAN's 2p shifts of Al, Si, P and S were on average 6 to 7% larger than all-electron PySCF's, by up to 0.6 eV, and some metals' were off by as large a share or more. A small shift whose initial- and final-state parts nearly cancel can be off by a larger one. A member with unlike atoms of an element gives the sort that its note names. Unless the quantity names an element, that atom can be of another element from one member to the next, as the one that binds comes first. Outside metals each face has its own zero, its vacuum level, so a change of binding energy between faces includes that of their potentials, and spectra wouldn't show it as it stands. Members can differ in their site and coverage, and their own records have the known errors."], "members": [{"member": "hydroxylated α-Al₂O₃(0001), with 15.3 bridging OH per nm²", "note": "3d5/2 of Zr in ZrF4, bonded to 4 F, and to 3 O of the surface; its sort is unchecked against measurements", "r²SCAN": 186.49, "HSE06": 186.55, "PBEsol": 186.1}, {"member": "α-cristobalite SiO₂(101) with 4.9 single silanols per nm²", "note": "3d5/2 of Zr in ZrF4, bonded to 4 F, and to 2 O of the surface; its sort is unchecked against measurements", "r²SCAN": 189.24, "HSE06": 189.35, "PBEsol": 188.83}], "agreement": {"margin": 0.1, "all methods": {"on_each_member's_sign": {"agree": 2, "disagree": 0}, "on_each_pair's_order": {"agree": 1, "disagree": 0}}, "HSE06 against r²SCAN": {"on_each_member's_sign": {"agree": 2, "disagree": 0}, "on_each_pair's_order": {"agree": 1, "disagree": 0}, "mean_difference": 0.085, "mean_absolute_difference_as_percent_of_the_mean_size": 0.0, "mean_absolute_difference_in_changes_between_members_as_percent_of_their_mean_size": 1.8}, "PBEsol against r²SCAN": {"on_each_member's_sign": {"agree": 2, "disagree": 0}, "on_each_pair's_order": {"agree": 1, "disagree": 0}, "mean_difference": -0.4, "mean_absolute_difference_as_percent_of_the_mean_size": 0.2, "mean_absolute_difference_in_changes_between_members_as_percent_of_their_mean_size": 0.7}}}, {"quantity": "shift from free ZrF4's Zr bonded to 4 F, in eV", "methods_and_checks": ["Plane-wave PAW DFT in VASP 6.6.1, as the difference of total energies with and without a core hole, corrected on a surface for the hole's periodic images. Each functional takes the same structure, which r²SCAN+rVV10 in our DFT code relaxed, mostly from a learned potential's proposal. Each element's binding energies are tied to one measured line, so the functionals' agreement on their size shows little, and it's their changes between members that test them. The runs have a frozen core, and on our test molecules r²SCAN's 2p shifts of Al, Si, P and S were on average 6 to 7% larger than all-electron PySCF's, by up to 0.6 eV, and some metals' were off by as large a share or more. A small shift whose initial- and final-state parts nearly cancel can be off by a larger one. A member with unlike atoms of an element gives the sort that its note names. Unless the quantity names an element, that atom can be of another element from one member to the next, as the one that binds comes first. Outside metals each face has its own zero, its vacuum level, so a change of binding energy between faces includes that of their potentials, and spectra wouldn't show it as it stands. Members can differ in their site and coverage, and their own records have the known errors."], "members": [{"member": "hydroxylated α-Al₂O₃(0001), with 15.3 bridging OH per nm²", "note": "3d5/2 of Zr in ZrF4, bonded to 4 F, and to 3 O of the surface; counted from free ZrF4's Zr bonded to 4 F; its sort is unchecked against measurements", "r²SCAN": -4.16, "HSE06": -4.22, "PBEsol": -4.2}, {"member": "α-cristobalite SiO₂(101) with 4.9 single silanols per nm²", "note": "3d5/2 of Zr in ZrF4, bonded to 4 F, and to 2 O of the surface; counted from free ZrF4's Zr bonded to 4 F; its sort is unchecked against measurements", "r²SCAN": -1.41, "HSE06": -1.42, "PBEsol": -1.47}], "agreement": {"margin": 0.1, "all methods": {"on_each_member's_sign": {"agree": 2, "disagree": 0}, "on_each_pair's_order": {"agree": 1, "disagree": 0}}, "HSE06 against r²SCAN": {"on_each_member's_sign": {"agree": 2, "disagree": 0}, "on_each_pair's_order": {"agree": 1, "disagree": 0}, "mean_difference": -0.035, "mean_absolute_difference_as_percent_of_the_mean_size": 1.3, "mean_absolute_difference_in_changes_between_members_as_percent_of_their_mean_size": 1.8}, "PBEsol against r²SCAN": {"on_each_member's_sign": {"agree": 2, "disagree": 0}, "on_each_pair's_order": {"agree": 1, "disagree": 0}, "mean_difference": -0.05, "mean_absolute_difference_as_percent_of_the_mean_size": 1.8, "mean_absolute_difference_in_changes_between_members_as_percent_of_their_mean_size": 0.7}}}, {"quantity": "F 1s binding energy from the clean face's vacuum level, in eV", "methods_and_checks": ["Plane-wave PAW DFT in VASP 6.6.1, as the difference of total energies with and without a core hole, corrected on a surface for the hole's periodic images. Each functional takes the same structure, which r²SCAN+rVV10 in our DFT code relaxed, mostly from a learned potential's proposal. Each element's binding energies are tied to one measured line, so the functionals' agreement on their size shows little, and it's their changes between members that test them. The runs have a frozen core, and on our test molecules r²SCAN's 2p shifts of Al, Si, P and S were on average 6 to 7% larger than all-electron PySCF's, by up to 0.6 eV, and some metals' were off by as large a share or more. A small shift whose initial- and final-state parts nearly cancel can be off by a larger one. A member with unlike atoms of an element gives the sort that its note names. Unless the quantity names an element, that atom can be of another element from one member to the next, as the one that binds comes first. Outside metals each face has its own zero, its vacuum level, so a change of binding energy between faces includes that of their potentials, and spectra wouldn't show it as it stands. Members can differ in their site and coverage, and their own records have the known errors."], "members": [{"member": "hydroxylated α-Al₂O₃(0001), with 15.3 bridging OH per nm²", "note": "1s of F in ZrF4, bonded to Zr; the mean of 1 at 687.67 and 3 at 688.33 in r²SCAN; its sort is unchecked against measurements", "r²SCAN": 688.16, "HSE06": 688.07, "PBEsol": 688.2}, {"member": "α-cristobalite SiO₂(101) with 4.9 single silanols per nm²", "note": "1s of F in ZrF4, bonded to Zr; its sort is unchecked against measurements", "r²SCAN": 690.93, "HSE06": 690.89, "PBEsol": 690.93}], "agreement": {"margin": 0.1, "all methods": {"on_each_member's_sign": {"agree": 2, "disagree": 0}, "on_each_pair's_order": {"agree": 1, "disagree": 0}}, "HSE06 against r²SCAN": {"on_each_member's_sign": {"agree": 2, "disagree": 0}, "on_each_pair's_order": {"agree": 1, "disagree": 0}, "mean_difference": -0.065, "mean_absolute_difference_as_percent_of_the_mean_size": 0.0, "mean_absolute_difference_in_changes_between_members_as_percent_of_their_mean_size": 1.8}, "PBEsol against r²SCAN": {"on_each_member's_sign": {"agree": 2, "disagree": 0}, "on_each_pair's_order": {"agree": 1, "disagree": 0}, "mean_difference": 0.02, "mean_absolute_difference_as_percent_of_the_mean_size": 0.0, "mean_absolute_difference_in_changes_between_members_as_percent_of_their_mean_size": 1.4}}}, {"quantity": "shift from free ZrF4's F bonded to Zr, in eV", "methods_and_checks": ["Plane-wave PAW DFT in VASP 6.6.1, as the difference of total energies with and without a core hole, corrected on a surface for the hole's periodic images. Each functional takes the same structure, which r²SCAN+rVV10 in our DFT code relaxed, mostly from a learned potential's proposal. Each element's binding energies are tied to one measured line, so the functionals' agreement on their size shows little, and it's their changes between members that test them. The runs have a frozen core, and on our test molecules r²SCAN's 2p shifts of Al, Si, P and S were on average 6 to 7% larger than all-electron PySCF's, by up to 0.6 eV, and some metals' were off by as large a share or more. A small shift whose initial- and final-state parts nearly cancel can be off by a larger one. A member with unlike atoms of an element gives the sort that its note names. Unless the quantity names an element, that atom can be of another element from one member to the next, as the one that binds comes first. Outside metals each face has its own zero, its vacuum level, so a change of binding energy between faces includes that of their potentials, and spectra wouldn't show it as it stands. Members can differ in their site and coverage, and their own records have the known errors."], "members": [{"member": "hydroxylated α-Al₂O₃(0001), with 15.3 bridging OH per nm²", "note": "1s of F in ZrF4, bonded to Zr; the mean of 1 at -4.74 and 3 at -4.09 in r²SCAN; counted from free ZrF4's F bonded to Zr; its sort is unchecked against measurements", "r²SCAN": -4.26, "HSE06": -4.35, "PBEsol": -4.25}, {"member": "α-cristobalite SiO₂(101) with 4.9 single silanols per nm²", "note": "1s of F in ZrF4, bonded to Zr; counted from free ZrF4's F bonded to Zr; its sort is unchecked against measurements", "r²SCAN": -1.49, "HSE06": -1.54, "PBEsol": -1.51}], "agreement": {"margin": 0.1, "all methods": {"on_each_member's_sign": {"agree": 2, "disagree": 0}, "on_each_pair's_order": {"agree": 1, "disagree": 0}}, "HSE06 against r²SCAN": {"on_each_member's_sign": {"agree": 2, "disagree": 0}, "on_each_pair's_order": {"agree": 1, "disagree": 0}, "mean_difference": -0.07, "mean_absolute_difference_as_percent_of_the_mean_size": 2.4, "mean_absolute_difference_in_changes_between_members_as_percent_of_their_mean_size": 1.4}, "PBEsol against r²SCAN": {"on_each_member's_sign": {"agree": 2, "disagree": 0}, "on_each_pair's_order": {"agree": 1, "disagree": 0}, "mean_difference": -0.005, "mean_absolute_difference_as_percent_of_the_mean_size": 0.5, "mean_absolute_difference_in_changes_between_members_as_percent_of_their_mean_size": 1.1}}}, {"quantity": "shift from the substrate's own line, of a surface atom that the species has changed, in eV", "methods_and_checks": ["Plane-wave PAW DFT in VASP 6.6.1, as the difference of total energies with and without a core hole, corrected on a surface for the hole's periodic images. Each functional takes the same structure, which r²SCAN+rVV10 in our DFT code relaxed, mostly from a learned potential's proposal. Each element's binding energies are tied to one measured line, so the functionals' agreement on their size shows little, and it's their changes between members that test them. The runs have a frozen core, and on our test molecules r²SCAN's 2p shifts of Al, Si, P and S were on average 6 to 7% larger than all-electron PySCF's, by up to 0.6 eV, and some metals' were off by as large a share or more. A small shift whose initial- and final-state parts nearly cancel can be off by a larger one. A member with unlike atoms of an element gives the sort that its note names. Unless the quantity names an element, that atom can be of another element from one member to the next, as the one that binds comes first. Outside metals each face has its own zero, its vacuum level, so a change of binding energy between faces includes that of their potentials, and spectra wouldn't show it as it stands. Members can differ in their site and coverage, and their own records have the known errors."], "members": [{"member": "hydroxylated α-Al₂O₃(0001), with 15.3 bridging OH per nm²", "note": "1s of surface O bonded to H and 2 Al, and to Zr of the species; its sort is unchecked against measurements", "r²SCAN": 1.71, "HSE06": 1.76, "PBEsol": 1.58}, {"member": "α-cristobalite SiO₂(101) with 4.9 single silanols per nm²", "note": "1s of surface O bonded to H and Si, and to Zr of the species; its sort is unchecked against measurements", "r²SCAN": 1.67, "HSE06": 1.7, "PBEsol": 1.6}], "agreement": {"margin": 0.1, "all methods": {"on_each_member's_sign": {"agree": 2, "disagree": 0}, "on_each_pair's_order": {"agree": 0, "disagree": 0, "too_close_to_tell": 1}}, "HSE06 against r²SCAN": {"on_each_member's_sign": {"agree": 2, "disagree": 0}, "on_each_pair's_order": {"agree": 0, "disagree": 0, "too_close_to_tell": 1}, "mean_difference": 0.04, "mean_absolute_difference_as_percent_of_the_mean_size": 2.4, "mean_absolute_difference_in_changes_between_members_as_percent_of_their_mean_size": null}, "PBEsol against r²SCAN": {"on_each_member's_sign": {"agree": 2, "disagree": 0}, "on_each_pair's_order": {"agree": 0, "disagree": 0, "too_close_to_tell": 1}, "mean_difference": -0.1, "mean_absolute_difference_as_percent_of_the_mean_size": 5.9, "mean_absolute_difference_in_changes_between_members_as_percent_of_their_mean_size": null}}}]}